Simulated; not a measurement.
{"formula": "CrN", "space_group": "Fm-3m", "property": "relaxed structure and ground state", "method": {"name": "r²SCAN", "program": "VASP 6.6.1", "in_general": "The crystal is relaxed with density functional theory in VASP, a plane-wave PAW code, using r²SCAN, a meta-GGA functional, with spin. DFT starts from a learned potential's guess (PET-MAD or PET-OMat) where that lies near the starting structure, and from the starting structure too where the guess goes far. A few collinear magnetic orders are tried wherever a moment survives, and the relaxation keeps the starting symmetry unless such an order lowers it. All this is at 0 K, for perfectly ordered crystals, without zero-point energy, spin–orbit coupling, a Hubbard U or long-range dispersion forces. VASP gives the energies, forces and stresses, and our own optimiser moves the atoms and the cell, with the stress corrected for the finite cutoff."}, "values": {"volume_Å3_per_atom": 8.89, "density_g_per_cm3": 6.17, "formation_energy_eV_per_atom": -0.873, "cohesive_energy_eV_per_atom": 5.0, "band_gap_eV": 0.29, "least_direct_gap_eV": 0.65, "magnetic_order": "antiferromagnetic", "net_spin_moment_μB_per_formula_unit": 0.0, "largest_atomic_spin_moment_μB": 2.33}, "structure": {"cell": {"a": 4.143}, "sites": [["Cr", "4a", 0, 0, 0], ["N", "4b", 0.5, 0.5, 0.5]], "relaxed_in": "r²SCAN", "starting_structure": "a measured one from the Crystallography Open Database", "before_relaxation": {"space_group": "Fm-3m", "cell": {"a": 4.148}, "sites": [["Cr", "4a", 0, 0, 0], ["N", "4b", 0.5, 0.5, 0.5]]}}, "measured": ["Measured at an unlisted temperature: a = 4.148 Å (Nolze et al., Mineralogical Magazine, 2006; COD 9016422). The relaxed volume is 0.4% smaller."], "notes_on_the_results": {"notes": ["Relaxed CrN: space group Fm-3m, 2 atoms in the primitive cell, 8.89 Å³ per atom, 6.17 g/cm³", "Neighbours: Cr has 6 N at 2.07 Å and 12 Cr at 2.93 Å [CrN₆ octahedron]. N has 6 Cr at 2.07 Å.", "Formation energy: −0.873 eV per atom, from antiferromagnetic bcc Cr (space group Im-3m) and N₂ molecules.", "Cohesive energy: 5.00 eV per atom, from free atoms. The elements' own are Cr 3.47, N 4.78.", "Magnetism: antiferromagnetic, with no net moment. Spins are opposed in half of the Cr–Cr pairs at 2.93 Å and in 2/3 at 4.14 Å. The spins form (110) layers 1.5 Å apart, two up and two down. The pairs that N bridges at over 140° are Cr–N–Cr at 4.14 Å (180°), 2/3 opposed. The moments within atomic spheres, whose radii are about 0.4 of each atom's shortest bond and so grow with it, are Cr ±2.33 μB.", "This is the lowest state found from nine collinear starts. On the structure relaxed from parallel spins, rougher runs with fewer k-points give the states these energies in meV per Cr, by the share of Cr–Cr pairs that are opposed: 2/3 at 2.96 Å and 1/3 at 4.18 Å, −210; half at 2.96 Å and all at 4.18 Å, −203; 7/12 at 2.96 Å and half at 4.18 Å, −199; this order (half at 2.96 Å and 2/3 at 4.18 Å), −191; parallel, 0. With each relaxed and with the full k-points, this state lies 248 meV per Cr below parallel spins. The order that is lowest in the list ends 28 meV per Cr above this one. The list leaves out further states, from −179 up. In the list, the state at 0 is a metal.", "This order strains the crystal by up to 1.7% and shifts atoms by up to 0.08 Å, which is averaged out in the structure above.", "Band gap (r²SCAN): 0.29 eV, indirect. The least direct gap is 0.65 eV. That is in the zone of the magnetic cell, which is 4 times as large as the crystal's primitive cell and folds its bands."]}, "run_times": {"this_calculation": ["VASP, r²SCAN single point, 16 runs: from 16 s (2 atoms, 7×7×7 k-mesh, spin-polarised, light settings) to 5.4 min (8 atoms, 864 k-points, spin-polarised, light settings) on 4 vCPUs, summing to 35 min.", "VASP, r²SCAN single point, 2 runs (8 atoms, spin-polarised): 1.9 min (256 k-points) and 5.2 min (1,024 k-points, light settings) on 16 vCPUs.", "The learned potential PET-OMat, finite-difference Hessian to precondition DFT's relaxation, 8 runs: from 7 s to 11 s (both of those: 2 atoms) on 4 vCPUs (AMD EPYC), summing to 69 s.", "VASP, r²SCAN relaxation, 5 runs (spin-polarised): from 84 s (2 atoms, 14×14×14 k-mesh, 3 steps) to 4.8 min (8 atoms, 128 k-points, 4 steps) on 4 vCPUs (AMD EPYC), summing to 14 min.", "VASP, r²SCAN relaxation, 3 runs (8 atoms, spin-polarised, 5 steps): from 4.0 min (128 k-points) to 5.5 min (120 k-points) on 16 vCPUs, summing to 14 min.", "VASP, r²SCAN single point with band energies (8 atoms, 256 k-points, bands at 335 k-points, spin-polarised): 9.6 min on 16 vCPUs (AMD EPYC).", "Together these used 12 vCPU-hours."]}}